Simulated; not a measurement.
{"formula": "Sr2Zn", "space_group": "C2/m", "property": "relaxed structure and formation energy", "method": {"name": "r²SCAN", "program": "dft", "known_error": "On alloys and other crystals with few anions or none in our tests, it missed measured formation enthalpies by 0.05 eV per atom and volumes by 1.5% on average. Its competing phases and elements may have used any of our builds. Put on one zero, their energies agreed within 0.13 meV per atom in nine of ten, but about one magnetic run in fifty ended in another state."}, "notes": ["A learned potential took the relaxation's first steps, and DFT finished it. No distortion of lower symmetry was looked for, except any that an order of spins or orbitals brings, so the crystal may be unstable against one.", "The states at the Fermi level are averaged over about 0.1 eV.", "A label such as Sr1 counts that element's sites, in the structure's order."], "values": {"formation_energy_eV_per_atom": null, "cohesive_energy_eV_per_atom": 1.81, "band_gap_eV": 0.0, "states_at_fermi_level_per_eV_per_atom": 0.89, "unenhanced_sommerfeld_coefficient_mJ_per_K2_per_mol_of_atoms": 2.09, "density_g_per_cm3": 3.34, "volume_Å3_per_atom": 39.84, "magnetic_order": "ferrimagnetic", "kind_of_order_is_decided_in_this_method": true, "net_moment_μB_per_formula_unit": 0.12, "dimensions_of_bonding": 3, "is_polar": false, "nearest_neighbours_Å": {"Zn–Zn": 2.69, "Sr–Zn": 3.31}, "neighbours": {"Sr1": "4 Zn (2 at 3.31 and 2 at 3.33 Å) and 10 Sr at 4.06 to 4.44 Å", "Sr2": "3 Zn (2 at 3.37 and 1 at 3.49 Å) and 10 Sr at 4.01 to 4.39 Å", "Zn": "1 Zn at 2.69 Å and 7 Sr at 3.31 to 3.49 Å"}, "energy_above_hull_meV_per_atom": null}, "structure": {"cell": {"a": 14.523, "b": 4.352, "c": 9.565, "beta": 127.75}, "sites": [["Sr", "4i", 0.0843, 0, 0.3816], ["Sr", "4i", 0.3237, 0, 0.9162], ["Zn", "4i", 0.3961, 0, 0.338]], "relaxed_in": "r²SCAN", "before_relaxation": {"source": "a calculated one from the Alexandria database", "space_group": "C2/m", "cell": {"a": 14.545, "b": 4.304, "c": 9.535, "beta": 127.04}, "sites": [["Sr", "4i", 0.0857, 0, 0.3816], ["Sr", "4i", 0.3253, 0, 0.9177], ["Zn", "4i", 0.392, 0, 0.3344]]}}, "notes_on_the_results": {"notes": ["The energy above the hull has no value, since the competing phases weren't searched for spins that no one atom holds, which could lower them too. Nor were the elements, so the formation energy, which such spins could change by much of its size, has no value either. Another structure of this formula, one built by analogy with a form of Sr₂Mg, in space group I4/mmm, lies 15 meV per atom below the crystal's state without spin.", "The spin density's absolute value adds up to 0.74 μB per formula unit, and the moments within atomic spheres, without their signs, to 0.08. Before it's relaxed, this state lies 5.0 meV per atom below the one without spin, and 5.1 on a finer k-mesh. DFT often gives a metal weak moments that the real one lacks, so this one's may not be real."]}, "run_times": {"relaxation_and_ground_state": ["The learned potential PET-MAD, first guess at the structure, which DFT may not use (6 atoms): 10 s on 4 vCPUs (AMD EPYC).", "r²SCAN single point, 4 runs (6 atoms): from 9 s (135 k-points, light settings) to 43 s (135 k-points, spin-polarised, light settings) on 4 vCPUs (AMD EPYC), summing to 1.7 min.", "r²SCAN relaxation, 2 runs (6 atoms): 19 s (432 k-points, 6 steps) and 22 s (160 k-points, 8 steps) on 16 vCPUs (AMD EPYC).", "r²SCAN single point, 19 runs: from 11 s (6 atoms, 80 k-points, light settings) to 11 min (6 atoms, 1,029 k-points, spin-polarised) on 4 vCPUs (Intel Xeon), summing to 36 min.", "r²SCAN relaxation, 2 runs (6 atoms, spin-polarised): 1.8 min (160 k-points, 7 steps) and 4.5 min (432 k-points, 6 steps) on 4 vCPUs (Intel Xeon).", "r²SCAN single point with band energies (6 atoms, 432 k-points, bands at 270 k-points, spin-polarised): 4.7 min on 4 vCPUs (Intel Xeon).", "Together these used 3.5 vCPU-hours."]}}